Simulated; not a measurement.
{"material": "amorphous Si₆₈Al₃₂ oxynitride with 68% N", "family": "silicate glasses and oxynitrides", "design": {"base": "Si", "second": "Al", "second_percent": 32, "third": null, "third_percent": 0, "fourth": null, "fourth_percent": 0, "nitrogen": 68}, "nominal_atomic_percent": {"Al": 13.48, "N": 39.35, "O": 18.52, "Si": 28.65}, "method": "One cell of this glass, which learned potentials quenched from the melt and DFT then relaxed. One cell's values scatter about the glass's. Springs kept the hot anions from pairing. So fast a quench leaves more disorder than a real glass has, and the composition may really crystallise or unmix. VASP then calculated the cells in r²SCAN+rVV10 at one k-point, without spin. A learned potential proposes how the ions follow a strain or a field, and directions in which it slides are pinned. That can leave one cell's modulus a fifth too high. The moduli are Voigt's averages, an upper bound. Neighbours are counted within 1.32 times the cation's usual distance to its three nearest anions, and their means are over the cations. The mean bond length averages each kind of bond's median. The formation energy is from the elements' crystals and molecules, with no correction. The electrons' responses are plain r²SCAN's. The spectrum is of independent electrons on a finer mesh, with the empty bands raised by HSE06's shift. Tauc's line is fitted where α is 30,000 to 200,000 per cm, and no gap is given where it ends well below the cells' lowest transitions. The index is at 633 nm, from ε∞ in a finite field, with that spectrum's dispersion.", "check_against_measurements": {"summary": "Against measurements on dense films and bulk glasses of oxides and oxynitrides, this method's mean error, and its root-mean-square error in a change, were: density 1% low and 5% (45 cases); Young's modulus 18% low and 21% (29 cases); index 1% high and 3% (34 cases); dielectric constant κ 3% low and 37% (76 cases); Tauc gap 13% low and 23% (31 cases, and 1 with no value). Over amorphous materials of all sorts, they were 1% high and 2% for 50 bond lengths, and 1% high and 13% for 53 coordination numbers. No formation energy or thermal conductivity was compared.", "properties": {"density": {"bar": "met", "least_change_taken_as_resolved": "12%"}, "Young's modulus": {"bar": "missed, with an error in a change of 21% (23% among films), against a bar of 11% and 64% for predicting no change", "least_change_taken_as_resolved": "26%"}, "refractive index": {"bar": "missed, with an error in a change of 4.1% among films, against a bar of 3.5% and 19% for predicting no change", "least_change_taken_as_resolved": "7%"}, "dielectric constant κ": {"bar": "missed, with an error in a change of 37% (45% among films), against a bar of 15% and 90% for predicting no change", "least_change_taken_as_resolved": "57%"}, "Tauc gap": {"bar": "missed, with an error in a change of 23%, against a bar of 9% and 39% for predicting no change", "least_change_taken_as_resolved": "26%"}, "mean bond length": {"bar": "missed, with an error in a change of 2.7% among films, against a bar of 2% and 22% for predicting no change", "least_change_taken_as_resolved": "4%"}, "mean coordination number": {"bar": "missed, with an error in a change of 13% (15% among films), against a bar of 10% and 69% for predicting no change", "least_change_taken_as_resolved": "17%"}}}, "atoms_in_the_cell": {"Al": 14, "N": 40, "O": 19, "Si": 29}, "density_g_per_cm3": 2.932, "youngs_modulus_gpa": 202.254, "mean_coordination": 4.116, "mean_bond_length_angstrom": 1.77, "formation_energy_ev_per_atom": -1.696, "bulk_modulus_gpa": 139.237, "shear_modulus_gpa": 80.393, "failures": [], "structure_from_the_learned_potential": {"cubic_cell_side_angstrom": 10.537, "positions_angstrom": {"Al": [[4.956, 1.358, 0.88], [9.652, 6.638, 5.116], [9.511, 9.518, 10.23], [6.847, 5.025, 4.553], [0.285, 3.455, 0.358], [3.187, 1.051, 6.62], [6.631, 5.478, 7.621], [4.032, 4.659, 5.983], [8.802, 0.207, 8.06], [3.296, 9.734, 0.473], [4.479, 8.994, 4.949], [8.761, 8.26, 7.026], [2.801, 7.878, 3.061], [2.321, 1.525, 9.124]], "N": [[4.16, 2.429, 2.189], [5.849, 7.258, 1.274], [1.719, 0.244, 7.698], [8.873, 8.392, 4.934], [8.676, 2.754, 9.561], [9.802, 1.498, 7.253], [8.135, 5.268, 8.53], [1.66, 6.338, 10.255], [5.922, 1.776, 9.89], [10.053, 7.943, 0.689], [1.959, 3.728, 0.942], [0.086, 5.521, 4.019], [9.862, 5.006, 0.093], [4.91, 10.118, 1.256], [4.626, 3.028, 5.068], [4.096, 5.345, 0.023], [2.684, 5.9, 5.325], [3.834, 8.145, 10.08], [3.728, 2.014, 8.076], [2.448, 3.799, 3.799], [2.387, 6.183, 2.434], [5.394, 6.494, 8.752], [9.919, 6.83, 6.913], [1.814, 1.715, 5.608], [6.277, 1.516, 6.985], [1.37, 1.571, 2.705], [9.916, 9.234, 8.33], [4.633, 8.107, 3.276], [7.346, 1.63, 1.61], [8.154, 0.061, 9.754], [2.048, 7.867, 7.672], [2.91, 1.065, 0.259], [6.953, 6.768, 3.852], [5.146, 4.977, 3.335], [10.454, 10.468, 1.014], [4.571, 0.185, 5.688], [9.236, 0.479, 3.436], [8.578, 4.988, 5.665], [7.098, 9.41, 2.843], [8.048, 3.926, 3.439]], "O": [[9.719, 2.647, 1.624], [2.174, 8.943, 1.736], [4.401, 7.693, 6.404], [5.636, 3.945, 8.459], [0.741, 2.452, 9.411], [10.337, 4.112, 7.682], [6.65, 1.242, 4.215], [3.401, 4.91, 7.673], [7.445, 4.207, 0.752], [1.594, 9.08, 9.738], [0.171, 10.1, 5.609], [10.404, 2.926, 4.483], [2.64, 8.479, 4.885], [7.079, 7.352, 7.151], [5.789, 5.193, 6.094], [7.816, 9.9, 6.918], [5.536, 9.373, 7.944], [6.27, 9.08, 5.327], [0.291, 8.811, 3.263]], "Si": [[9.308, 5.317, 7.258], [9.879, 9.65, 4.305], [2.58, 2.202, 1.55], [0.049, 6.473, 0.164], [2.395, 7.637, 9.388], [4.188, 3.558, 3.46], [1.075, 9.26, 8.148], [9.97, 2.696, 8.383], [8.02, 3.218, 1.946], [9.467, 4.236, 4.354], [7.541, 1.493, 10.305], [5.562, 7.797, 7.612], [7.533, 0.547, 3.004], [0.502, 9.018, 1.65], [5.372, 2.209, 8.351], [5.666, 8.889, 2.005], [5.552, 6.544, 2.888], [7.315, 8.347, 4.223], [10.327, 1.125, 2.203], [4.918, 6.909, 10.449], [2.571, 5.326, 0.894], [1.812, 5.376, 3.894], [6.192, 10.276, 6.716], [0.632, 0.885, 6.461], [4.405, 4.992, 8.902], [5.542, 1.664, 5.357], [1.426, 2.501, 4.185], [8.385, 4.421, 9.951], [2.73, 7.356, 6.165]]}}, "structure_relaxed_by_dft": {"cubic_cell_side_angstrom": 10.521, "positions_angstrom": {"Al": [[4.918, 1.343, 0.862], [9.632, 6.629, 5.098], [9.486, 9.498, 10.217], [6.834, 5.019, 4.546], [0.281, 3.45, 0.361], [3.187, 1.072, 6.609], [6.643, 5.459, 7.594], [4.019, 4.651, 5.978], [8.789, 0.198, 8.049], [3.275, 9.708, 0.444], [4.462, 8.98, 4.942], [8.754, 8.249, 7.008], [2.785, 7.871, 3.051], [2.316, 1.532, 9.113]], "N": [[4.159, 2.413, 2.187], [5.848, 7.243, 1.271], [1.721, 0.254, 7.689], [8.856, 8.382, 4.921], [8.65, 2.753, 9.546], [9.78, 1.494, 7.239], [8.142, 5.289, 8.529], [1.65, 6.331, 10.237], [5.908, 1.778, 9.883], [10.04, 7.941, 0.687], [1.961, 3.72, 0.935], [0.08, 5.509, 4.012], [9.839, 4.998, 0.121], [4.898, 10.091, 1.22], [4.598, 3.021, 5.071], [4.096, 5.328, 0.023], [2.678, 5.878, 5.318], [3.837, 8.114, 10.061], [3.724, 2.025, 8.07], [2.442, 3.791, 3.777], [2.368, 6.178, 2.424], [5.401, 6.477, 8.733], [9.936, 6.834, 6.888], [1.814, 1.707, 5.592], [6.269, 1.517, 6.977], [1.365, 1.563, 2.703], [9.903, 9.208, 8.326], [4.621, 8.094, 3.266], [7.342, 1.624, 1.609], [8.134, 0.056, 9.736], [2.043, 7.864, 7.659], [2.911, 1.062, 0.259], [6.939, 6.756, 3.846], [5.146, 4.96, 3.33], [10.432, 10.465, 1.003], [4.571, 0.184, 5.696], [9.218, 0.475, 3.433], [8.562, 4.972, 5.676], [7.081, 9.4, 2.834], [8.029, 3.919, 3.443]], "O": [[9.697, 2.646, 1.623], [2.176, 8.943, 1.73], [4.389, 7.68, 6.398], [5.65, 3.936, 8.44], [0.732, 2.437, 9.406], [10.335, 4.109, 7.681], [6.637, 1.246, 4.21], [3.4, 4.918, 7.664], [7.42, 4.205, 0.756], [1.619, 9.084, 9.728], [0.174, 10.076, 5.603], [10.382, 2.915, 4.475], [2.624, 8.46, 4.873], [7.085, 7.339, 7.133], [5.779, 5.177, 6.081], [7.808, 9.885, 6.898], [5.539, 9.353, 7.945], [6.254, 9.06, 5.316], [0.303, 8.804, 3.255]], "Si": [[9.321, 5.326, 7.259], [9.863, 9.632, 4.297], [2.575, 2.198, 1.552], [0.043, 6.462, 0.179], [2.398, 7.618, 9.37], [4.179, 3.548, 3.452], [1.077, 9.256, 8.14], [9.946, 2.691, 8.372], [7.996, 3.214, 1.949], [9.446, 4.226, 4.358], [7.522, 1.488, 10.291], [5.564, 7.779, 7.599], [7.517, 0.549, 2.999], [0.506, 9.018, 1.638], [5.371, 2.204, 8.342], [5.649, 8.878, 1.991], [5.548, 6.528, 2.877], [7.303, 8.334, 4.208], [10.305, 1.123, 2.203], [4.923, 6.887, 10.431], [2.566, 5.315, 0.893], [1.805, 5.364, 3.887], [6.178, 10.258, 6.702], [0.63, 0.885, 6.449], [4.411, 4.975, 8.891], [5.537, 1.673, 5.353], [1.422, 2.496, 4.174], [8.368, 4.421, 9.944], [2.712, 7.336, 6.154]]}}, "run_times": ["melt and quench on the learned potential PET-MAD-S 1.6, 6 runs (97 to 102 atoms): 6,593 to 8,324 s each on 4 vCPUs (AMD EPYC).", "r²SCAN+rVV10 relaxation in VASP, 6 runs (97 to 102 atoms): 225 to 381 s each on 16 vCPUs (AMD EPYC, Intel Xeon).", "r²SCAN response to a field in VASP, 4 runs (97 to 102 atoms): 371 to 1,039 s each on 16 vCPUs (AMD EPYC, Intel Xeon).", "r²SCAN+rVV10 force constants in VASP, 4 runs (97 to 102 atoms): 329 to 453 s each on 16 vCPUs (AMD EPYC, Intel Xeon).", "r²SCAN+rVV10 elastic constants in VASP, 6 runs (97 to 102 atoms): 447 to 758 s each on 16 vCPUs (AMD EPYC, Intel Xeon).", "HSE06 levels in VASP, 4 runs (97 to 102 atoms): 77 to 129 s each on 16 vCPUs (AMD EPYC, Intel Xeon).", "r²SCAN optical spectrum in VASP, 4 runs (97 to 102 atoms): 241 to 420 s each on 16 vCPUs (AMD EPYC, Intel Xeon)."]}